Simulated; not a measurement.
{"formula": "LiUBrF4", "space_group": "C2/m", "property": "Bader charges", "method": {"name": "r²SCAN+U (U = 1 eV on uranium), with Bader's analysis of the density", "program": "our DFT code", "known_error": "In our tests on over 100 crystals, our DFT code's and VASP's mean charges of an element differed by 0.01 e in the median, and by about 0.3 e at most, in perchlorates, where our DFT code's match a calculation with all the electrons."}, "notes": ["A Bader charge is not an oxidation state: in a salt it's usually smaller, and in an alloy it also counts how the atoms share the space.", "Our own script averages the atoms' charges, and gives any maximum of the density on a bond between two like atoms of a non-metal or metalloid to those atoms.", "The values leave out spin–orbit coupling.", "The remaining notes are on the crystal's structure and ground state.", "The ground state's moments on uranium are the spins alone, without the orbital moments that spin–orbit coupling brings. The real moments on uranium, and their order, may be quite different, or they may vanish.", "In our tests on UO₂, CeO₂ and CeF₃, the gap in r²SCAN+U was about 1 to 3 eV too narrow (against the measured gaps in Chen and Kaltsoyannis, J. Phys. Chem. C 126, 11426, 2022; Lukens et al., Chemical Science, 2023; and Itoh et al., Journal of Luminescence, 2009).", "r²SCAN+U can choose the wrong magnetic order, or give one to a crystal that really has none."], "values": {"mean_charges_e": {"Li": 0.92, "U": 2.78, "Br": -0.62, "F": -0.77}, "mean_basin_volumes_Å3": {"Li": 3.2, "U": 16.9, "Br": 37.0, "F": 16.4}}, "structure": {"cell": {"a": 10.553, "b": 7.135, "c": 7.034, "beta": 107.78}, "sites": [["Li", "4i", 0.1316, 0, 0.2767], ["U", "4i", 0.2618, 0, 0.8717], ["Br", "4i", 0.4951, 0, 0.246], ["F", "4i", 0.0524, 0, 0.8165], ["F", "4i", 0.194, 0, 0.549], ["F", "8j", 0.2088, 0.1878, 0.1415]], "relaxed_in": "r²SCAN+U (U = 1 eV on uranium)", "starting_structure": "a calculated one from the Alexandria database"}, "ground_state": {"method": "r²SCAN+U", "program": "our DFT code", "energy_above_hull_meV_per_atom": 35, "magnetic_order": "antiferromagnetic"}, "notes_on_the_results": {"notes": ["The basins leave out 3% of the cell, where the density is under 0.001 electrons per bohr³."]}, "run_times": {"this_property": ["Our DFT code, r²SCAN+U single point with Bader charges (14 atoms, 180 k-points, spin-polarised): 74 s on 16 vCPUs (Intel Xeon)."]}}